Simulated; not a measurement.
{"formula": "RbLi2PaBr8", "space_group": "C2/m", "property": "refractive index and optical absorption", "method": {"name": "r²SCAN+rVV10 by independent particles, moved to HSE06's gap, without excitons, local fields, phonons or spin–orbit coupling", "program": "dft", "known_error": "In our tests on 54 crystals with direct gaps over 1.2 eV, it missed the refractive index measured below the gap by 3% on average, while Abbe numbers were about a quarter too high, and absorption near the edge was often only half the measured."}, "notes": ["Local fields would lower the index and the absorption most for light polarised perpendicular to its layers. In our tests on four layered semiconductors, that index less the one within the layers was 0.2 to 0.6 too high, so a large birefringence may be half the real one, and a small one many times too small or of the wrong sign. If p, d or f levels of Pa form a band edge, spin–orbit coupling mixes them, which can brighten a weak or forbidden transition, though not one that parity forbids, and can shrink the spread between polarisations. r²SCAN+rVV10 misplaces the f levels of Pa, so the transitions from or to them are unreliable.", "The onsets share the error of HSE06's gap. In our three tests on gaps that end in an empty f level, HSE06 without spin–orbit coupling lay 0 to 1.1 eV above the measured optical gap.", "Coordinates of k are in the reciprocal axes of the conventional cell.", "The remaining notes are on the crystal's structure and ground state.", "Few compounds of Pa have been made, so a missing competing phase is likelier than usual.", "Where empty 5f levels set the gap, that in r²SCAN+rVV10 can be far narrower than a hybrid functional's, and we haven't tested it against measurement.", "With spin–orbit coupling a gap in r²SCAN+rVV10 is usually too narrow, so it needn't be nearer the real one than the gap without."], "caution": "Some of these results are doubtful; see the notes after them.", "structure": {"cell": {"a": 11.222, "b": 9.959, "c": 9.387, "beta": 122.12}, "sites": [["Rb", "2a", 0, 0, 0], ["Li", "4i", 0.4073, 0, 0.5727], ["Pa", "2c", 0, 0, 0.5], ["Br", "4i", 0.2796, 0, 0.7484], ["Br", "4i", 0.3368, 0, 0.2775], ["Br", "8j", 0.0535, 0.1917, 0.3381]], "relaxed_in": "r²SCAN+rVV10", "starting_structure": "a calculated one from the Alexandria database"}, "values": {"refractive_index_at_long_wavelengths": 1.75, "electronic_permittivity": 3.07, "refractive_index_at_589_nm": 1.82, "refractive_index_at_589_nm_by_polarisation": {"at 45° from c": 1.78, "at 13° from a": 1.82, "along b": 1.85}, "birefringence_at_long_wavelengths": 0.046, "birefringence_at_589_nm": 0.072, "abbe_number": null, "onset_of_direct_absorption_at_1_per_μm_eV": 2.84, "onset_above_band_gap_eV": 0.26, "onset_of_direct_absorption_at_10_per_μm_eV": 3.95, "direct_absorption_at_589_nm_per_μm": 0, "efficiency_of_an_ideal_solar_cell_0.5_μm_thick_by_direct_absorption_percent": 7.3}, "ground_state": {"method": "r²SCAN+rVV10", "program": "dft", "energy_above_hull_meV_per_atom": 97, "magnetic_order": "none"}, "notes_on_the_results": {"notes": ["Every transition is moved up by 1.19 eV, which makes the least direct gap 2.58 eV, as in HSE06. That is also its band gap.", "The transition across r²SCAN+rVV10's least direct gap, at the zone-boundary point k = (0, 0, 0.5), is forbidden or nearly so: its Kane energy 2|p|²/m is under 0.01 eV. No transition at that point up to 3.0 eV higher has a mean Kane energy of 1 eV.", "Some polarisation reaches 1 per μm at 2.59 eV, and at 3.03 eV all of them do, a spread of 0.43 eV. The first polarisation lies along b and the last nearly perpendicular to the bc plane, 90° apart. In between, the strongest absorption falls back to 1.2 per μm, at 2.74 eV.", "Up to 10 eV, the mean ε₂, smoothed by 0.1 eV, has peaks of 0.60 at 3.5 eV, 1.7 at 4.3 eV, 1.1 at 5.6 eV and 3.6 at 6.7 eV.", "The mean index rises by 0.0760 from 656 to 486 nm, for an Abbe number of 10.7, which doesn't count, since the crystal absorbs at or near those wavelengths.", "Sunlight (AM1.5G) offers 5.3 mA/cm² above the band gap of 2.58 eV, of which a film 500 nm thick on a mirror, with no reflection at its front, absorbs 3.5. With only the radiative loss of a perfect absorber with that gap, a film's efficiency would be 7.3%.", "Spin–orbit coupling, which is left out, narrows the least direct gap by 0.20 eV, and may move the onsets by as much.", "The remaining notes are on the crystal's structure and ground state.", "The crystal's relaxation moved far from the starting structure."]}, "run_times": {"this_property": ["HSE06 single point with band energies (12 atoms, 36 k-points, bands at 4 k-points): 85 s on 32 vCPUs (Intel Xeon).", "r²SCAN+rVV10 single point with independent-particle optics (12 atoms, 36 k-points, 130 bands, k·p interpolation between the k-points): 1.7 min on 4 vCPUs (Intel Xeon).", "r²SCAN+rVV10 single point with independent-particle optics (12 atoms, 36 k-points, 1 k-point for the optics, 33 empty bands): 64 s on 4 vCPUs (Intel Xeon).", "Together these used 56 vCPU-minutes."]}}